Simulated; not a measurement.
{"formula": "CuHg3S4", "space_group": "Pmn2_1", "property": "plasma frequency and Fermi velocity", "method": {"name": "r²SCAN", "program": "The DFT code and BoltzTraP2 26.3.1", "known_error": "In our tests on 28 metals, its plasma frequencies missed the measured ones by 13% in the median and were mostly too high, most of all in the magnets Fe and FeSn, at 1.7 and 2.6 times the measured."}, "notes": ["BoltzTraP2 interpolated the bands from 270 irreducible k-points. The sums over the Fermi surface are at 300 K, without spin–orbit coupling. The plasma frequency is Drude's, unscreened. All electrons are taken to have one mean free path λ, which isn't calculated. Correlations that make electrons heavier are left out."], "structure": {"cell": {"a": 8.038, "b": 6.989, "c": 6.672}, "sites": [["Cu", "2a", 0, 0.1696, 0], ["Hg", "2a", 0, 0.8399, 0.4967], ["Hg", "4b", 0.2498, 0.6701, 0.9932], ["S", "2a", 0, 0.1718, 0.6605], ["S", "2a", 0, 0.8656, 0.1147], ["S", "4b", 0.2301, 0.3223, 0.1125]], "relaxed_in": "r²SCAN", "starting_structure": "a calculated one from the Alexandria database"}, "values": {"plasma_frequency_eV": 2.08, "rms_fermi_velocity_1e5_m_per_s": 2.97, "resistivity_times_mean_free_path_1e-16_ohm_m2": 35.8, "lowest_plasma_frequency_eV": 1.92, "highest_plasma_frequency_eV": 2.35, "resistivity_times_mean_free_path_along_best_axis_1e-16_ohm_m2": 28.9, "resistivity_times_mean_free_path_along_worst_axis_1e-16_ohm_m2": 41.5}, "ground_state": {"method": "r²SCAN", "program": "dft", "energy_above_hull_meV_per_atom": 63, "magnetic_order": "none"}, "notes_on_the_results": {"notes": ["The plasma frequency is 2.35 eV along c, 1.93 along b and 1.92 along a, with a root mean square of 2.08. On their own k-mesh, these sums have 0.44 states per eV and atom at the Fermi level.", "The resistivity times λ is 28.9 × 10⁻¹⁶ Ω m² along c, 40.0 along b and 41.5 along a, with a harmonic mean of 35.8."]}, "run_times": {"this_property": ["r²SCAN single point with band energies, 5 runs (16 atoms, 120 k-points): from 38 s (bands at 45 k-points) to 90 s (bands at 270 k-points) on 16 vCPUs (Intel Xeon), summing to 4.9 min.", "BoltzTraP2, band interpolation and Boltzmann transport, 3 runs (16 atoms, 5 bands): from 2 s (45 irreducible k-points) to 3 s (270 irreducible k-points) on 4 vCPUs (AMD EPYC), summing to 7 s.", "Together these used 79 vCPU-minutes."]}}